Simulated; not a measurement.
{"formula": "CsSCN", "space_group": "Pnma", "property": "sound speeds, the Debye temperature, and rough estimates of the thermal conductivity", "method": {"name": "Christoffel's equation for sound, starting from the crystal as relaxed in RPBE", "program": "dft", "in_general": "The elastic constants, from strained cells in the ground state's own method, give the speeds and the Debye temperature. Cahill's model gives the conductivity of a glass, and Slack's formula a rough one for the crystal, with no scattering calculated and the anharmonicity guessed from Poisson's ratio. In our test on 51 measured crystals, with r²SCAN's elastic constants, Slack's was typically off by a factor of 2.6, either way. The ground state's own program gives the stresses. Our own scripts fit the elastic constants to them, and apply the published formulas."}, "caution": "Some of these results are doubtful; see the notes after them.", "structure": {"cell": {"a": 8.632, "b": 7.603, "c": 9.051}, "sites": [["Cs", "4c", 0.2583, 0.25, 0.0607], ["C", "4c", 0.2889, 0.25, 0.4979], ["N", "4c", 0.3843, 0.25, 0.4029], ["S", "4c", 0.1556, 0.25, 0.6291]], "relaxed_in": "RPBE", "starting_structure": "a calculated one from the Materials Project"}, "values": {"longitudinal_sound_speed_of_a_polycrystal_in_km/s": null, "shear_sound_speed_of_a_polycrystal_in_km/s": null, "Debye_mean_of_the_sound_speeds_in_km/s": null, "highest_sound_speed_in_any_direction_in_km/s": null, "lowest_sound_speed_in_any_direction_in_km/s": null, "acoustic_impedance_of_a_polycrystal_in_MRayl": null, "Debye_temperature_from_the_elastic_constants_in_K": null, "least_lattice_thermal_conductivity_at_300_K_by_Cahill's_model_in_W/(m_K)": null, "lattice_thermal_conductivity_at_300_K_by_Slack's_formula_in_W/(m_K)": null}, "notes_on_the_results": {"notes": ["Sound, from the elastic constants by the DFT code's RPBE: there are no speeds to give.", "Elastic constants in GPa (atoms relaxed under strains of about 1%, x along a and y in the plane of a and b): C₁₁ = 9.8, C₁₂ = 1.1, C₁₃ = 5.1, C₂₂ = 8.0, C₂₃ = 2.2, C₃₃ = 8.4, C₄₄ = 1.2, C₅₅ = 2.5, C₆₆ = −1.9.", "The crystal is mechanically unstable, and has no moduli: the strain ε₆ lowers its energy. That strain's stiffness is so near zero that a small error could reverse this."]}, "run_times": {"this_calculation": ["RPBE relaxation in a fixed cell for the elastic constants, 6 runs (16 atoms, 36 k-points): from 8 s (5 steps) to 15 s (6 steps) on 16 vCPUs, summing to 69 s.", "RPBE relaxation in a fixed cell for the elastic constants (16 atoms, 36 k-points, 1 step): 13 s on 4 vCPUs (Intel Xeon).", "Together these used 19 vCPU-minutes."]}}